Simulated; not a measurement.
{"material": "amorphous Hf₀.₉La₀.₁O₁.₉₅ on GaN", "family": "amorphous insulators on GaN and silicon carbide", "design": {"channel": "GaN", "host": "Hf", "guest": "La", "share": 0.1, "nitrogen": 0}, "what": "one periodic stack of amorphous Hf₀.₉La₀.₁O₁.₉₅ and GaN(0001), with two interfaces", "formula": "Ga120Hf32La4H18N120O79", "method": "Quenched from the melt with the learned potential PET-MAD, and partly relaxed in r²SCAN with the channel's inner planes held. The barriers use this stack's line-up, HSE06 edges for the channel, and dielectric-dependent PBE0 edges for the vibrating glass. The channel is two mirrored halves, whose backs are capped with hydrogen and face each other across a gap.", "check_against_measurements": {"summary": "Barriers for holes were compared with 18 photoemission values from three groups, mostly of simple oxides on GaN. A change of insulator within one group's values was 0.63 eV off, against 1.03 eV for predicting no change, but among the metal oxides alone it was hardly better than predicting no change. Barriers for electrons failed the same check (1.6 eV off, no better than no change), and oxynitrides, the interface's own dipole and the other properties are unchecked.", "properties": {"barrier for holes": {"bar": "missed, with an error in a change of 0.63 eV, where 0.5 was allowed and predicting no change gives 1.03", "least_change_taken_as_resolved": "0.65 eV"}}, "failed": {"barrier for electrons": "an error in a change of 1.63 eV, against a bar of 0.50 and 1.60 for predicting no change"}}, "known_limit": "Against 12 measured cases on GaN and SiC, ten of this method's conduction edges were within about 0.8 eV, as often high as low. MgO's was about 3 eV too low, and that of an oxide of Al and Ti 1.5 eV too high. So a change in the barrier for electrons between insulators was no better than predicting none.", "caveats": ["By our own rule, a cell is partly crystallised if its cations' strongest Bragg peak is over half a perfect crystal's. Glassy ones have 0.15 to 0.4 of it, and some lie between.", "The hybrid's gaps of these glasses can miss those of real films by about 2 eV either way. Silica's is 9.9 eV against a measured 8.9 (Afanas'ev and Stesmans, 2000), and MgO's barriers on GaN are 2.3 eV for holes and 0.1 for electrons, against a measured 1.2 and 2.8 (Supardan and colleagues, 2019)."], "against_photoemission": "This very pair wasn't compared. In the check's HfO₂ on GaN, the barrier for holes is 0.31 eV above the median of 2 series of measurements (whose values span 1.3 eV). This design may miss by another amount.", "quench_ps": 13.8, "partly_crystallised": false, "strongest_bragg_peak_of_the_cations": 0.349, "barriers_ev": {"electrons": 2.001, "holes": 0.922}, "r2scan_gap_at_one_k_point_ev": 2.044, "largest_force_left_ev_angstrom": 0.261, "structure_from_learned_potential": {"lattice_angstrom": [[9.567, 5.524, 0.0], [-9.567, 5.524, 0.0], [0.0, 0.0, 45.663]], "sites_fractional": [["Ga", 0.0049, 0.5066, 0.6149], ["Ga", 0.1707, 0.8397, 0.6074], ["Ga", 0.0065, 0.0095, 0.6174], ["Ga", 0.1733, 0.3411, 0.6131], ["Ga", 0.341, 0.6788, 0.6103], ["Ga", 0.3414, 0.1768, 0.6158], ["Ga", 0.5099, 0.5059, 0.6111], ["Ga", 0.6724, 0.8407, 0.6138], ["Ga", 0.5113, 0.0066, 0.6162], ["Ga", 0.6746, 0.3399, 0.6151], ["Ga", 0.8373, 0.6735, 0.615], ["Ga", 0.8422, 0.1762, 0.6169], ["N", 0.168, 0.6718, 0.5991], ["N", 0.3407, 0.0071, 0.6022], ["N", 0.1732, 0.1728, 0.6009], ["N", 0.34, 0.5066, 0.5994], ["N", 0.5095, 0.8446, 0.5989], ["N", 0.5076, 0.3362, 0.5999], ["N", 0.6748, 0.6746, 0.5992], ["N", 0.8426, 0.0105, 0.6015], ["N", 0.6758, 0.175, 0.6009], ["N", 0.8388, 0.5069, 0.6008], ["N", 0.0042, 0.8423, 0.601], ["N", 0.0066, 0.3414, 0.6006], ["Ga", 0.1658, 0.6654, 0.5562], ["Ga", 0.3369, 0.0031, 0.5575], ["Ga", 0.1671, 0.1668, 0.5581], ["Ga", 0.3338, 0.4999, 0.5568], ["Ga", 0.5025, 0.836, 0.5569], ["Ga", 0.5013, 0.3331, 0.5573], ["Ga", 0.668, 0.6682, 0.557], ["Ga", 0.8352, 0.0024, 0.5585], ["Ga", 0.6687, 0.1681, 0.5583], ["Ga", 0.8335, 0.5005, 0.558], ["Ga", 0.9984, 0.8346, 0.5573], ["Ga", 1.0, 0.3335, 0.5579], ["N", 0.0, 0.5, 0.5436], ["N", 0.1667, 0.8333, 0.5436], ["N", 0.0, 0.0, 0.5436], ["N", 0.1667, 0.3333, 0.5436], ["N", 0.3333, 0.6667, 0.5436], ["N", 0.3333, 0.1667, 0.5436], ["N", 0.5, 0.5, 0.5436], ["N", 0.6667, 0.8333, 0.5436], ["N", 0.5, 0.0, 0.5436], ["N", 0.6667, 0.3333, 0.5436], ["N", 0.8333, 0.6667, 0.5436], ["N", 0.8333, 0.1667, 0.5436], ["Ga", 0.0, 0.5, 0.5007], ["Ga", 0.1667, 0.8333, 0.5007], ["Ga", 0.0, 0.0, 0.5007], ["Ga", 0.1667, 0.3333, 0.5007], ["Ga", 0.3333, 0.6667, 0.5007], ["Ga", 0.3333, 0.1667, 0.5007], ["Ga", 0.5, 0.5, 0.5007], ["Ga", 0.6667, 0.8333, 0.5007], ["Ga", 0.5, 0.0, 0.5007], ["Ga", 0.6667, 0.3333, 0.5007], ["Ga", 0.8333, 0.6667, 0.5007], ["Ga", 0.8333, 0.1667, 0.5007], ["N", 0.1667, 0.6667, 0.4867], ["N", 0.3333, 1.0, 0.4867], ["N", 0.1667, 0.1667, 0.4867], ["N", 0.3333, 0.5, 0.4867], ["N", 0.5, 0.8333, 0.4867], ["N", 0.5, 0.3333, 0.4867], ["N", 0.6667, 0.6667, 0.4867], ["N", 0.8333, 1.0, 0.4867], ["N", 0.6667, 0.1667, 0.4867], ["N", 0.8333, 0.5, 0.4867], ["N", 0.0, 0.8333, 0.4867], ["N", 1.0, 0.3333, 0.4867], ["Ga", 0.1667, 0.6667, 0.4438], ["Ga", 0.3333, 1.0, 0.4438], ["Ga", 0.1667, 0.1667, 0.4438], ["Ga", 0.3333, 0.5, 0.4438], ["Ga", 0.5, 0.8333, 0.4438], ["Ga", 0.5, 0.3333, 0.4438], ["Ga", 0.6667, 0.6667, 0.4438], ["Ga", 0.8333, 1.0, 0.4438], ["Ga", 0.6667, 0.1667, 0.4438], ["Ga", 0.8333, 0.5, 0.4438], ["Ga", 0.0, 0.8333, 0.4438], ["Ga", 1.0, 0.3333, 0.4438], ["N", 0.0, 0.5, 0.4298], ["N", 0.1667, 0.8333, 0.4298], ["N", 0.0, 0.0, 0.4298], ["N", 0.1667, 0.3333, 0.4298], ["N", 0.3333, 0.6667, 0.4298], ["N", 0.3333, 0.1667, 0.4298], ["N", 0.5, 0.5, 0.4298], ["N", 0.6667, 0.8333, 0.4298], ["N", 0.5, 0.0, 0.4298], ["N", 0.6667, 0.3333, 0.4298], ["N", 0.8333, 0.6667, 0.4298], ["N", 0.8333, 0.1667, 0.4298], ["Ga", 0.0, 0.5, 0.3869], ["Ga", 0.1667, 0.8333, 0.3869], ["Ga", 0.0, 0.0, 0.3869], ["Ga", 0.1667, 0.3333, 0.3869], ["Ga", 0.3333, 0.6667, 0.3869], ["Ga", 0.3333, 0.1667, 0.3869], ["Ga", 0.5, 0.5, 0.3869], ["Ga", 0.6667, 0.8333, 0.3869], ["Ga", 0.5, 0.0, 0.3869], ["Ga", 0.6667, 0.3333, 0.3869], ["Ga", 0.8333, 0.6667, 0.3869], ["Ga", 0.8333, 0.1667, 0.3869], ["N", 0.1667, 0.6667, 0.3729], ["N", 0.3333, 1.0, 0.3729], ["N", 0.1667, 0.1667, 0.3729], ["N", 0.3333, 0.5, 0.3729], ["N", 0.5, 0.8333, 0.3729], ["N", 0.5, 0.3333, 0.3729], ["N", 0.6667, 0.6667, 0.3729], ["N", 0.8333, 1.0, 0.3729], ["N", 0.6667, 0.1667, 0.3729], ["N", 0.8333, 0.5, 0.3729], ["N", 0.0, 0.8333, 0.3729], ["N", 1.0, 0.3333, 0.3729], ["H", 0.3333, 1.0, 0.3506], ["H", 0.1667, 0.1667, 0.3506], ["H", 0.3333, 0.5, 0.3506], ["H", 0.5, 0.8333, 0.3506], ["H", 0.6667, 0.6667, 0.3506], ["H", 0.6667, 0.1667, 0.3506], ["H", 0.8333, 0.5, 0.3506], ["H", 0.0, 0.8333, 0.3506], ["H", 1.0, 0.3333, 0.3506], ["Ga", 0.9871, 0.4917, 0.0006], ["Ga", 0.1534, 0.8202, 0.9989], ["Ga", 0.0158, 0.0018, 0.9994], ["Ga", 0.1508, 0.3286, 0.0018], ["Ga", 0.3227, 0.6543, 0.0006], ["Ga", 0.3089, 0.1503, 0.0006], ["Ga", 0.4892, 0.4884, 0.001], ["Ga", 0.6603, 0.8233, 0.9979], ["Ga", 0.4892, 0.9896, 0.0013], ["Ga", 0.6486, 0.318, 0.9996], ["Ga", 0.8235, 0.6609, 0.0021], ["Ga", 0.8224, 0.1603, 0.9988], ["N", 0.1575, 0.657, 0.0141], ["N", 0.3218, 0.9887, 0.0136], ["N", 0.1584, 0.1712, 0.017], ["N", 0.3244, 0.4909, 0.0146], ["N", 0.494, 0.8239, 0.0135], ["N", 0.4826, 0.3193, 0.0139], ["N", 0.6555, 0.6577, 0.0144], ["N", 0.8341, 0.9939, 0.0098], ["N", 0.6565, 0.1556, 0.0147], ["N", 0.8181, 0.4898, 0.0137], ["N", 0.9923, 0.8268, 0.0144], ["N", 0.985, 0.3263, 0.0148], ["Ga", 0.1658, 0.6657, 0.0568], ["Ga", 0.3321, 0.9986, 0.0567], ["Ga", 0.1661, 0.1676, 0.0583], ["Ga", 0.3324, 0.4988, 0.0571], ["Ga", 0.4997, 0.832, 0.0565], ["Ga", 0.4978, 0.3314, 0.0567], ["Ga", 0.6651, 0.6659, 0.057], ["Ga", 0.834, 0.9995, 0.0552], ["Ga", 0.666, 0.1656, 0.0569], ["Ga", 0.8313, 0.4982, 0.0567], ["Ga", 0.9998, 0.8332, 0.057], ["Ga", 0.998, 0.3324, 0.0572], ["N", 0.0, 0.5, 0.0709], ["N", 0.1667, 0.8333, 0.0709], ["N", 0.0, 0.0, 0.0709], ["N", 0.1667, 0.3333, 0.0709], ["N", 0.3333, 0.6667, 0.0709], ["N", 0.3333, 0.1667, 0.0709], ["N", 0.5, 0.5, 0.0709], ["N", 0.6667, 0.8333, 0.0709], ["N", 0.5, 0.0, 0.0709], ["N", 0.6667, 0.3333, 0.0709], ["N", 0.8333, 0.6667, 0.0709], ["N", 0.8333, 0.1667, 0.0709], ["Ga", 0.0, 0.5, 0.1138], ["Ga", 0.1667, 0.8333, 0.1138], ["Ga", 0.0, 0.0, 0.1138], ["Ga", 0.1667, 0.3333, 0.1138], ["Ga", 0.3333, 0.6667, 0.1138], ["Ga", 0.3333, 0.1667, 0.1138], ["Ga", 0.5, 0.5, 0.1138], ["Ga", 0.6667, 0.8333, 0.1138], ["Ga", 0.5, 0.0, 0.1138], ["Ga", 0.6667, 0.3333, 0.1138], ["Ga", 0.8333, 0.6667, 0.1138], ["Ga", 0.8333, 0.1667, 0.1138], ["N", 0.1667, 0.6667, 0.1278], ["N", 0.3333, 1.0, 0.1278], ["N", 0.1667, 0.1667, 0.1278], ["N", 0.3333, 0.5, 0.1278], ["N", 0.5, 0.8333, 0.1278], ["N", 0.5, 0.3333, 0.1278], ["N", 0.6667, 0.6667, 0.1278], ["N", 0.8333, 1.0, 0.1278], ["N", 0.6667, 0.1667, 0.1278], ["N", 0.8333, 0.5, 0.1278], ["N", 0.0, 0.8333, 0.1278], ["N", 1.0, 0.3333, 0.1278], ["Ga", 0.1667, 0.6667, 0.1706], ["Ga", 0.3333, 1.0, 0.1706], ["Ga", 0.1667, 0.1667, 0.1706], ["Ga", 0.3333, 0.5, 0.1706], ["Ga", 0.5, 0.8333, 0.1706], ["Ga", 0.5, 0.3333, 0.1706], ["Ga", 0.6667, 0.6667, 0.1706], ["Ga", 0.8333, 1.0, 0.1706], ["Ga", 0.6667, 0.1667, 0.1706], ["Ga", 0.8333, 0.5, 0.1706], ["Ga", 0.0, 0.8333, 0.1706], ["Ga", 1.0, 0.3333, 0.1706], ["N", 0.0, 0.5, 0.1846], ["N", 0.1667, 0.8333, 0.1846], ["N", 0.0, 0.0, 0.1846], ["N", 0.1667, 0.3333, 0.1846], ["N", 0.3333, 0.6667, 0.1846], ["N", 0.3333, 0.1667, 0.1846], ["N", 0.5, 0.5, 0.1846], ["N", 0.6667, 0.8333, 0.1846], ["N", 0.5, 0.0, 0.1846], ["N", 0.6667, 0.3333, 0.1846], ["N", 0.8333, 0.6667, 0.1846], ["N", 0.8333, 0.1667, 0.1846], ["Ga", 0.0, 0.5, 0.2275], ["Ga", 0.1667, 0.8333, 0.2275], ["Ga", 0.0, 0.0, 0.2275], ["Ga", 0.1667, 0.3333, 0.2275], ["Ga", 0.3333, 0.6667, 0.2275], ["Ga", 0.3333, 0.1667, 0.2275], ["Ga", 0.5, 0.5, 0.2275], ["Ga", 0.6667, 0.8333, 0.2275], ["Ga", 0.5, 0.0, 0.2275], ["Ga", 0.6667, 0.3333, 0.2275], ["Ga", 0.8333, 0.6667, 0.2275], ["Ga", 0.8333, 0.1667, 0.2275], ["N", 0.1667, 0.6667, 0.2415], ["N", 0.3333, 1.0, 0.2415], ["N", 0.1667, 0.1667, 0.2415], ["N", 0.3333, 0.5, 0.2415], ["N", 0.5, 0.8333, 0.2415], ["N", 0.5, 0.3333, 0.2415], ["N", 0.6667, 0.6667, 0.2415], ["N", 0.8333, 1.0, 0.2415], ["N", 0.6667, 0.1667, 0.2415], ["N", 0.8333, 0.5, 0.2415], ["N", 0.0, 0.8333, 0.2415], ["N", 1.0, 0.3333, 0.2415], ["H", 0.3333, 1.0, 0.2639], ["H", 0.1667, 0.1667, 0.2639], ["H", 0.3333, 0.5, 0.2639], ["H", 0.5, 0.8333, 0.2639], ["H", 0.6667, 0.6667, 0.2639], ["H", 0.6667, 0.1667, 0.2639], ["H", 0.8333, 0.5, 0.2639], ["H", 0.0, 0.8333, 0.2639], ["H", 1.0, 0.3333, 0.2639], ["O", 0.6907, 0.8403, 0.6529], ["O", 0.8668, 0.3717, 0.7039], ["O", 0.5995, 0.2721, 0.8543], ["O", 0.8606, 0.214, 0.6573], ["O", 0.353, 0.2259, 0.8282], ["O", 0.461, 0.1246, 0.9039], ["Hf", 0.9851, 0.8743, 0.7772], ["Hf", 0.522, 0.63, 0.8687], ["O", 0.5204, 0.2038, 0.7055], ["Hf", 0.0349, 0.3782, 0.6837], ["O", 0.5982, 0.8894, 0.7944], ["O", 0.9245, 0.1361, 0.9125], ["Hf", 0.6482, 0.6268, 0.9347], ["O", 0.3213, 0.8122, 0.9106], ["O", 0.124, 0.3309, 0.961], ["O", 0.9831, 0.5114, 0.9046], ["O", 0.7446, 0.5297, 0.9122], ["Hf", 0.6135, 0.1419, 0.9352], ["O", 0.5497, 0.0951, 0.7638], ["Hf", 0.0125, 0.8013, 0.8627], ["O", 0.1715, 0.9274, 0.7609], ["O", 0.5219, 0.6718, 0.7006], ["O", 0.2181, 0.1097, 0.7173], ["Hf", 0.1031, 0.1874, 0.8914], ["O", 0.449, 0.612, 0.9144], ["Hf", 0.7109, 0.5478, 0.7725], ["O", 0.7685, 0.2765, 0.9097], ["O", 0.3177, 0.6229, 0.9604], ["O", 0.8564, 0.6833, 0.655], ["O", 0.2429, 0.7395, 0.7928], ["Hf", 0.3964, 0.5486, 0.7326], ["O", 0.2821, 0.2588, 0.9156], ["O", 0.9361, 0.6804, 0.7655], ["O", 0.5234, 0.5054, 0.757], ["O", 0.9564, 0.982, 0.872], ["O", 0.4114, 0.2097, 0.7708], ["O", 0.9322, 0.2381, 0.7678], ["O", 0.3396, 0.8797, 0.7366], ["O", 0.6323, 0.7845, 0.9576], ["La", 0.236, 0.9664, 0.9285], ["Hf", 0.6794, 0.1739, 0.6812], ["Hf", 0.3625, 0.0778, 0.7372], ["O", 0.7711, 0.7567, 0.7862], ["O", 0.9605, 0.4776, 0.9602], ["O", 0.8877, 0.3301, 0.857], ["La", 0.1352, 0.556, 0.863], ["O", 0.2108, 0.0829, 0.8721], ["Hf", 0.4185, 0.2421, 0.8731], ["O", 0.3685, 0.3839, 0.7002], ["O", 0.1426, 0.3933, 0.9055], ["O", 0.0535, 0.2283, 0.7066], ["O", 0.0071, 0.513, 0.6557], ["O", 0.6095, 0.9628, 0.9115], ["Hf", 0.1855, 0.1829, 0.6807], ["Hf", 0.7355, 0.8757, 0.8164], ["O", 0.8978, 0.5986, 0.8561], ["O", 0.6824, 0.3524, 0.6569], ["Hf", 0.9118, 0.2537, 0.8194], ["Hf", 0.775, 0.96, 0.8906], ["O", 0.1127, 0.771, 0.9597], ["Hf", 0.3788, 0.3646, 0.7913], ["O", 0.4705, 0.9613, 0.9603], ["O", 0.9164, 0.0669, 0.815], ["O", 0.5116, 0.5037, 0.6513], ["O", 0.3872, 0.6925, 0.8599], ["O", 0.6942, 0.7556, 0.8986], ["O", 0.4007, 0.6861, 0.7602], ["Hf", 0.7562, 0.2323, 0.7515], ["O", 0.5455, 0.0346, 0.655], ["La", 0.4407, 0.9239, 0.864], ["O", 0.245, 0.3912, 0.7587], ["La", 0.7711, 0.8008, 0.6893], ["O", 0.3445, 0.4986, 0.8121], ["O", 0.5919, 0.4238, 0.8043], ["O", 0.4377, 0.0061, 0.8161], ["O", 0.7406, 0.2376, 0.8014], ["O", 0.6874, 0.9657, 0.854], ["O", 0.0996, 0.5407, 0.7519], ["Hf", 0.7826, 0.4136, 0.8769], ["O", 0.812, 0.6649, 0.9611], ["O", 0.229, 0.52, 0.7013], ["O", 0.4758, 0.4379, 0.8758], ["O", 0.6977, 0.5354, 0.7014], ["O", 0.1833, 0.795, 0.8591], ["Hf", 0.4517, 0.791, 0.9356], ["O", 0.9447, 0.9821, 0.7478], ["Hf", 0.9558, 0.3322, 0.9311], ["Hf", 0.2188, 0.5496, 0.7855], ["O", 0.1061, 0.2581, 0.8515], ["O", 0.0298, 0.8975, 0.8215], ["O", 0.7135, 0.1014, 0.7176], ["O", 0.066, 0.4467, 0.8148], ["O", 0.1625, 0.1738, 0.7884], ["Hf", 0.1234, 0.7251, 0.7444], ["O", 0.018, 0.7996, 0.9073], ["O", 0.6746, 0.7107, 0.8414], ["O", 0.1686, 0.0478, 0.9704], ["O", 0.4828, 0.4771, 0.9591], ["O", 0.183, 0.3575, 0.6546], ["Hf", 0.5292, 0.3707, 0.6828], ["O", 0.7996, 0.1807, 0.959], ["O", 0.5891, 0.2637, 0.962], ["O", 0.344, 0.6918, 0.6493], ["O", 0.0196, 0.6983, 0.7073], ["Hf", 0.9472, 0.6304, 0.9343], ["Hf", 0.0639, 0.1868, 0.75], ["Hf", 0.8747, 0.5518, 0.6835], ["O", 0.7322, 0.3958, 0.7556], ["Hf", 0.3763, 0.5607, 0.6697], ["O", 0.3524, 0.2078, 0.656], ["Hf", 0.124, 0.1073, 0.83], ["Hf", 0.5417, 0.2061, 0.8041], ["O", 0.035, 0.0274, 0.6575], ["Hf", 0.4328, 0.8814, 0.7776], ["Hf", 0.2994, 0.4341, 0.9364]]}, "structure_after_r2scan": {"lattice_angstrom": [[9.567, 5.524, 0.0], [-9.567, 5.524, 0.0], [0.0, 0.0, 45.663]], "sites_fractional": [["Ga", 0.007, 0.5059, 0.6147], ["Ga", 0.1725, 0.8399, 0.6081], ["Ga", 0.0091, 0.0098, 0.6176], ["Ga", 0.1753, 0.3411, 0.6135], ["Ga", 0.3428, 0.6788, 0.611], ["Ga", 0.3439, 0.1778, 0.616], ["Ga", 0.5117, 0.5067, 0.6117], ["Ga", 0.6752, 0.8413, 0.6142], ["Ga", 0.513, 0.0065, 0.6168], ["Ga", 0.6766, 0.3401, 0.6153], ["Ga", 0.8395, 0.6736, 0.6146], ["Ga", 0.8438, 0.1759, 0.617], ["N", 0.1703, 0.6724, 0.5993], ["N", 0.3427, 0.0077, 0.6023], ["N", 0.1757, 0.1735, 0.601], ["N", 0.3419, 0.5069, 0.5995], ["N", 0.5111, 0.8445, 0.5993], ["N", 0.5101, 0.3376, 0.6], ["N", 0.6763, 0.6748, 0.5993], ["N", 0.8451, 0.0111, 0.6015], ["N", 0.6774, 0.175, 0.6011], ["N", 0.8409, 0.5067, 0.6007], ["N", 0.0065, 0.8429, 0.6008], ["N", 0.0085, 0.3408, 0.6006], ["Ga", 0.1661, 0.6656, 0.5565], ["Ga", 0.337, 0.0032, 0.5578], ["Ga", 0.1674, 0.167, 0.5583], ["Ga", 0.334, 0.5, 0.5571], ["Ga", 0.5027, 0.836, 0.5573], ["Ga", 0.5016, 0.3335, 0.5576], ["Ga", 0.6681, 0.6683, 0.5573], ["Ga", 0.8355, 0.0025, 0.5587], ["Ga", 0.6689, 0.1681, 0.5585], ["Ga", 0.8337, 0.5004, 0.558], ["Ga", 0.9989, 0.8348, 0.5574], ["Ga", 0.0002, 0.3334, 0.558], ["N", 0.0, 0.5, 0.5436], ["N", 0.1667, 0.8333, 0.5436], ["N", 0.0, 0.0, 0.5436], ["N", 0.1667, 0.3333, 0.5436], ["N", 0.3333, 0.6667, 0.5436], ["N", 0.3333, 0.1667, 0.5436], ["N", 0.5, 0.5, 0.5436], ["N", 0.6667, 0.8333, 0.5436], ["N", 0.5, 0.0, 0.5436], ["N", 0.6667, 0.3333, 0.5436], ["N", 0.8333, 0.6667, 0.5436], ["N", 0.8333, 0.1667, 0.5436], ["Ga", 0.0, 0.5, 0.5007], ["Ga", 0.1667, 0.8333, 0.5007], ["Ga", 0.0, 0.0, 0.5007], ["Ga", 0.1667, 0.3333, 0.5007], ["Ga", 0.3333, 0.6667, 0.5007], ["Ga", 0.3333, 0.1667, 0.5007], ["Ga", 0.5, 0.5, 0.5007], ["Ga", 0.6667, 0.8333, 0.5007], ["Ga", 0.5, 0.0, 0.5007], ["Ga", 0.6667, 0.3333, 0.5007], ["Ga", 0.8333, 0.6667, 0.5007], ["Ga", 0.8333, 0.1667, 0.5007], ["N", 0.1667, 0.6667, 0.4867], ["N", 0.3333, 1.0, 0.4867], ["N", 0.1667, 0.1667, 0.4867], ["N", 0.3333, 0.5, 0.4867], ["N", 0.5, 0.8333, 0.4867], ["N", 0.5, 0.3333, 0.4867], ["N", 0.6667, 0.6667, 0.4867], ["N", 0.8333, 1.0, 0.4867], ["N", 0.6667, 0.1667, 0.4867], ["N", 0.8333, 0.5, 0.4867], ["N", 0.0, 0.8333, 0.4867], ["N", 1.0, 0.3333, 0.4867], ["Ga", 0.1667, 0.6667, 0.4438], ["Ga", 0.3333, 1.0, 0.4438], ["Ga", 0.1667, 0.1667, 0.4438], ["Ga", 0.3333, 0.5, 0.4438], ["Ga", 0.5, 0.8333, 0.4438], ["Ga", 0.5, 0.3333, 0.4438], ["Ga", 0.6667, 0.6667, 0.4438], ["Ga", 0.8333, 1.0, 0.4438], ["Ga", 0.6667, 0.1667, 0.4438], ["Ga", 0.8333, 0.5, 0.4438], ["Ga", 0.0, 0.8333, 0.4438], ["Ga", 1.0, 0.3333, 0.4438], ["N", 0.0, 0.5, 0.4298], ["N", 0.1667, 0.8333, 0.4298], ["N", 0.0, 0.0, 0.4298], ["N", 0.1667, 0.3333, 0.4298], ["N", 0.3333, 0.6667, 0.4298], ["N", 0.3333, 0.1667, 0.4298], ["N", 0.5, 0.5, 0.4298], ["N", 0.6667, 0.8333, 0.4298], ["N", 0.5, 0.0, 0.4298], ["N", 0.6667, 0.3333, 0.4298], ["N", 0.8333, 0.6667, 0.4298], ["N", 0.8333, 0.1667, 0.4298], ["Ga", 0.0, 0.5, 0.3869], ["Ga", 0.1667, 0.8333, 0.3869], ["Ga", 0.0, 0.0, 0.3869], ["Ga", 0.1667, 0.3333, 0.3869], ["Ga", 0.3333, 0.6667, 0.3869], ["Ga", 0.3333, 0.1667, 0.3869], ["Ga", 0.5, 0.5, 0.3869], ["Ga", 0.6667, 0.8333, 0.3869], ["Ga", 0.5, 0.0, 0.3869], ["Ga", 0.6667, 0.3333, 0.3869], ["Ga", 0.8333, 0.6667, 0.3869], ["Ga", 0.8333, 0.1667, 0.3869], ["N", 0.1667, 0.6667, 0.3729], ["N", 0.3333, 1.0, 0.3729], ["N", 0.1667, 0.1667, 0.3729], ["N", 0.3333, 0.5, 0.3729], ["N", 0.5, 0.8333, 0.3729], ["N", 0.5, 0.3333, 0.3729], ["N", 0.6667, 0.6667, 0.3729], ["N", 0.8333, 1.0, 0.3729], ["N", 0.6667, 0.1667, 0.3729], ["N", 0.8333, 0.5, 0.3729], ["N", 0.0, 0.8333, 0.3729], ["N", 1.0, 0.3333, 0.3729], ["H", 0.3333, 1.0, 0.3506], ["H", 0.1667, 0.1667, 0.3506], ["H", 0.3333, 0.5, 0.3506], ["H", 0.5, 0.8333, 0.3506], ["H", 0.6667, 0.6667, 0.3506], ["H", 0.6667, 0.1667, 0.3506], ["H", 0.8333, 0.5, 0.3506], ["H", 0.0, 0.8333, 0.3506], ["H", 1.0, 0.3333, 0.3506], ["Ga", 0.988, 0.4922, 0.0007], ["Ga", 0.1553, 0.8211, 0.9995], ["Ga", 0.017, 0.0026, 0.999], ["Ga", 0.1531, 0.3298, 0.0011], ["Ga", 0.3242, 0.6557, 0.0001], ["Ga", 0.3107, 0.1518, 0.0004], ["Ga", 0.4907, 0.4895, 0.0003], ["Ga", 0.6601, 0.823, 0.998], ["Ga", 0.491, 0.9902, 0.0008], ["Ga", 0.6497, 0.3188, 0.9992], ["Ga", 0.8238, 0.6618, 0.0017], ["Ga", 0.8241, 0.1609, 0.9985], ["N", 0.1588, 0.657, 0.0142], ["N", 0.3238, 0.9901, 0.0136], ["N", 0.1595, 0.1717, 0.0167], ["N", 0.3258, 0.4921, 0.0143], ["N", 0.4942, 0.8247, 0.0136], ["N", 0.4844, 0.3203, 0.0137], ["N", 0.6563, 0.6579, 0.0145], ["N", 0.8348, 0.9942, 0.0099], ["N", 0.658, 0.1564, 0.0144], ["N", 0.8191, 0.4907, 0.0136], ["N", 0.9935, 0.8278, 0.0143], ["N", 0.9869, 0.3267, 0.0146], ["Ga", 0.1661, 0.6656, 0.0567], ["Ga", 0.3325, 0.9988, 0.0566], ["Ga", 0.1661, 0.1678, 0.058], ["Ga", 0.3325, 0.4989, 0.0568], ["Ga", 0.4995, 0.8321, 0.0564], ["Ga", 0.4979, 0.3316, 0.0564], ["Ga", 0.6651, 0.6658, 0.0569], ["Ga", 0.8342, 0.9995, 0.055], ["Ga", 0.666, 0.1656, 0.0567], ["Ga", 0.8312, 0.4984, 0.0565], ["Ga", 0.9995, 0.8332, 0.0569], ["Ga", 0.9983, 0.3323, 0.0569], ["N", 0.0, 0.5, 0.0709], ["N", 0.1667, 0.8333, 0.0709], ["N", 0.0, 0.0, 0.0709], ["N", 0.1667, 0.3333, 0.0709], ["N", 0.3333, 0.6667, 0.0709], ["N", 0.3333, 0.1667, 0.0709], ["N", 0.5, 0.5, 0.0709], ["N", 0.6667, 0.8333, 0.0709], ["N", 0.5, 0.0, 0.0709], ["N", 0.6667, 0.3333, 0.0709], ["N", 0.8333, 0.6667, 0.0709], ["N", 0.8333, 0.1667, 0.0709], ["Ga", 0.0, 0.5, 0.1138], ["Ga", 0.1667, 0.8333, 0.1138], ["Ga", 0.0, 0.0, 0.1138], ["Ga", 0.1667, 0.3333, 0.1138], ["Ga", 0.3333, 0.6667, 0.1138], ["Ga", 0.3333, 0.1667, 0.1138], ["Ga", 0.5, 0.5, 0.1138], ["Ga", 0.6667, 0.8333, 0.1138], ["Ga", 0.5, 0.0, 0.1138], ["Ga", 0.6667, 0.3333, 0.1138], ["Ga", 0.8333, 0.6667, 0.1138], ["Ga", 0.8333, 0.1667, 0.1138], ["N", 0.1667, 0.6667, 0.1278], ["N", 0.3333, 1.0, 0.1278], ["N", 0.1667, 0.1667, 0.1278], ["N", 0.3333, 0.5, 0.1278], ["N", 0.5, 0.8333, 0.1278], ["N", 0.5, 0.3333, 0.1278], ["N", 0.6667, 0.6667, 0.1278], ["N", 0.8333, 1.0, 0.1278], ["N", 0.6667, 0.1667, 0.1278], ["N", 0.8333, 0.5, 0.1278], ["N", 0.0, 0.8333, 0.1278], ["N", 1.0, 0.3333, 0.1278], ["Ga", 0.1667, 0.6667, 0.1706], ["Ga", 0.3333, 1.0, 0.1706], ["Ga", 0.1667, 0.1667, 0.1706], ["Ga", 0.3333, 0.5, 0.1706], ["Ga", 0.5, 0.8333, 0.1706], ["Ga", 0.5, 0.3333, 0.1706], ["Ga", 0.6667, 0.6667, 0.1706], ["Ga", 0.8333, 1.0, 0.1706], ["Ga", 0.6667, 0.1667, 0.1706], ["Ga", 0.8333, 0.5, 0.1706], ["Ga", 0.0, 0.8333, 0.1706], ["Ga", 1.0, 0.3333, 0.1706], ["N", 0.0, 0.5, 0.1846], ["N", 0.1667, 0.8333, 0.1846], ["N", 0.0, 0.0, 0.1846], ["N", 0.1667, 0.3333, 0.1846], ["N", 0.3333, 0.6667, 0.1846], ["N", 0.3333, 0.1667, 0.1846], ["N", 0.5, 0.5, 0.1846], ["N", 0.6667, 0.8333, 0.1846], ["N", 0.5, 0.0, 0.1846], ["N", 0.6667, 0.3333, 0.1846], ["N", 0.8333, 0.6667, 0.1846], ["N", 0.8333, 0.1667, 0.1846], ["Ga", 0.0, 0.5, 0.2275], ["Ga", 0.1667, 0.8333, 0.2275], ["Ga", 0.0, 0.0, 0.2275], ["Ga", 0.1667, 0.3333, 0.2275], ["Ga", 0.3333, 0.6667, 0.2275], ["Ga", 0.3333, 0.1667, 0.2275], ["Ga", 0.5, 0.5, 0.2275], ["Ga", 0.6667, 0.8333, 0.2275], ["Ga", 0.5, 0.0, 0.2275], ["Ga", 0.6667, 0.3333, 0.2275], ["Ga", 0.8333, 0.6667, 0.2275], ["Ga", 0.8333, 0.1667, 0.2275], ["N", 0.1667, 0.6667, 0.2415], ["N", 0.3333, 1.0, 0.2415], ["N", 0.1667, 0.1667, 0.2415], ["N", 0.3333, 0.5, 0.2415], ["N", 0.5, 0.8333, 0.2415], ["N", 0.5, 0.3333, 0.2415], ["N", 0.6667, 0.6667, 0.2415], ["N", 0.8333, 1.0, 0.2415], ["N", 0.6667, 0.1667, 0.2415], ["N", 0.8333, 0.5, 0.2415], ["N", 0.0, 0.8333, 0.2415], ["N", 1.0, 0.3333, 0.2415], ["H", 0.3333, 1.0, 0.2639], ["H", 0.1667, 0.1667, 0.2639], ["H", 0.3333, 0.5, 0.2639], ["H", 0.5, 0.8333, 0.2639], ["H", 0.6667, 0.6667, 0.2639], ["H", 0.6667, 0.1667, 0.2639], ["H", 0.8333, 0.5, 0.2639], ["H", 0.0, 0.8333, 0.2639], ["H", 1.0, 0.3333, 0.2639], ["O", 0.6963, 0.8446, 0.6531], ["O", 0.8739, 0.3749, 0.7044], ["O", 0.6067, 0.2783, 0.8537], ["O", 0.8636, 0.2121, 0.6574], ["O", 0.3603, 0.2382, 0.8289], ["O", 0.467, 0.1273, 0.9034], ["Hf", 0.9927, 0.8821, 0.7773], ["Hf", 0.4837, 0.5897, 0.8528], ["O", 0.5319, 0.2089, 0.7061], ["Hf", 0.0372, 0.3732, 0.684], ["O", 0.6294, 0.9096, 0.7912], ["O", 0.9309, 0.1391, 0.912], ["Hf", 0.6521, 0.6307, 0.932], ["O", 0.3242, 0.8121, 0.9105], ["O", 0.1297, 0.3349, 0.9604], ["O", 0.9849, 0.5149, 0.9056], ["O", 0.7497, 0.5289, 0.9123], ["Hf", 0.6198, 0.1428, 0.9349], ["O", 0.5634, 0.1027, 0.7642], ["Hf", 0.0153, 0.8131, 0.864], ["O", 0.1818, 0.93, 0.7619], ["O", 0.5235, 0.6722, 0.701], ["O", 0.234, 0.1025, 0.7157], ["Hf", 0.1102, 0.1979, 0.8908], ["O", 0.4616, 0.6184, 0.9139], ["Hf", 0.7184, 0.5578, 0.7723], ["O", 0.7731, 0.2785, 0.9092], ["O", 0.3197, 0.6262, 0.9598], ["O", 0.8585, 0.6807, 0.6542], ["O", 0.3009, 0.7496, 0.8058], ["Hf", 0.3999, 0.5538, 0.7337], ["O", 0.2947, 0.2725, 0.913], ["O", 0.9387, 0.6958, 0.76], ["O", 0.5306, 0.5096, 0.7564], ["O", 0.963, 0.9897, 0.8689], ["O", 0.4274, 0.2171, 0.7716], ["O", 0.9448, 0.2529, 0.7673], ["O", 0.3516, 0.8843, 0.7384], ["O", 0.6276, 0.7825, 0.9586], ["La", 0.2428, 0.9646, 0.9288], ["Hf", 0.683, 0.1731, 0.6816], ["Hf", 0.379, 0.0822, 0.7385], ["O", 0.7843, 0.7592, 0.7904], ["O", 0.9616, 0.4786, 0.9605], ["O", 0.8981, 0.345, 0.8573], ["La", 0.1342, 0.5751, 0.8641], ["O", 0.2155, 0.0916, 0.872], ["Hf", 0.4239, 0.248, 0.8745], ["O", 0.3722, 0.3835, 0.7007], ["O", 0.1455, 0.3979, 0.9048], ["O", 0.0641, 0.2291, 0.7074], ["O", 0.0095, 0.5073, 0.6551], ["O", 0.6127, 0.9632, 0.91], ["Hf", 0.1924, 0.1803, 0.6816], ["Hf", 0.7516, 0.8945, 0.818], ["O", 0.9064, 0.6093, 0.8573], ["O", 0.6871, 0.3535, 0.6569], ["Hf", 0.9265, 0.2627, 0.8217], ["Hf", 0.7834, 0.9662, 0.8903], ["O", 0.1163, 0.7719, 0.9605], ["Hf", 0.386, 0.3588, 0.7899], ["O", 0.4749, 0.9622, 0.9598], ["O", 0.9341, 0.077, 0.8126], ["O", 0.5152, 0.5064, 0.6519], ["O", 0.3829, 0.6878, 0.8617], ["O", 0.7467, 0.7877, 0.9053], ["O", 0.4149, 0.6949, 0.7612], ["Hf", 0.7657, 0.2407, 0.7519], ["O", 0.5478, 0.0334, 0.6554], ["La", 0.4471, 0.9251, 0.8637], ["O", 0.2533, 0.4012, 0.7614], ["La", 0.7726, 0.7963, 0.6894], ["O", 0.3795, 0.5118, 0.8148], ["O", 0.601, 0.4356, 0.8048], ["O", 0.4584, 0.0222, 0.8164], ["O", 0.7577, 0.2474, 0.8019], ["O", 0.7093, 0.9948, 0.8521], ["O", 0.1222, 0.5783, 0.7571], ["Hf", 0.7861, 0.4211, 0.8778], ["O", 0.8115, 0.6639, 0.9611], ["O", 0.2289, 0.5184, 0.7026], ["O", 0.5001, 0.4484, 0.8763], ["O", 0.7053, 0.5371, 0.7014], ["O", 0.1895, 0.814, 0.8605], ["Hf", 0.4596, 0.7898, 0.9344], ["O", 0.9524, 0.9887, 0.7479], ["Hf", 0.9613, 0.3366, 0.9311], ["Hf", 0.2387, 0.567, 0.7885], ["O", 0.1111, 0.2637, 0.8505], ["O", 0.0443, 0.9041, 0.8212], ["O", 0.7226, 0.1073, 0.7179], ["O", 0.0844, 0.4515, 0.8158], ["O", 0.1758, 0.1747, 0.7873], ["Hf", 0.1306, 0.7422, 0.7407], ["O", 0.0257, 0.8043, 0.9082], ["O", 0.6706, 0.7326, 0.8455], ["O", 0.1728, 0.051, 0.9698], ["O", 0.4806, 0.4755, 0.9592], ["O", 0.1868, 0.3576, 0.6548], ["Hf", 0.5341, 0.372, 0.6835], ["O", 0.8038, 0.1807, 0.9586], ["O", 0.5925, 0.2631, 0.9617], ["O", 0.3434, 0.6884, 0.65], ["O", 0.034, 0.7019, 0.7029], ["Hf", 0.9504, 0.6348, 0.9353], ["Hf", 0.0687, 0.1933, 0.7515], ["Hf", 0.8795, 0.5497, 0.6823], ["O", 0.7417, 0.4037, 0.7572], ["Hf", 0.3762, 0.5584, 0.6706], ["O", 0.3596, 0.2116, 0.656], ["Hf", 0.1341, 0.1113, 0.8301], ["Hf", 0.5654, 0.222, 0.8064], ["O", 0.0423, 0.0286, 0.6574], ["Hf", 0.4529, 0.8914, 0.7797], ["Hf", 0.3088, 0.4451, 0.9358]]}, "definitions": "The barrier for holes is the channel's valence edge less the insulator's, and that for electrons is the insulator's conduction edge less the channel's. By our own rule, the glass's valence edge passes over one filled level for every 20 anions, which in oxides usually puts it 0.2 to 0.7 eV under the highest, and with nitrogen can put it further. Its conduction edge passes over up to as many empty levels that are spread over fewer than ten atoms.", "run_times": ["r²SCAN and HSE06 on the channel's crystal (4 atoms): 11 s on 16 vCPUs (Intel Xeon).", "melt, quench and vibrations of the glass with PET-MAD, 6 runs (106 atoms): 1,339 to 1,938 s each on 4 vCPUs (AMD EPYC).", "r²SCAN relaxation of the glass in the DFT code, 6 runs (106 atoms): 173 to 441 s each on 16 vCPUs (AMD EPYC, Intel Xeon).", "levels of the glass in the DFT code, once with HSE06 and twice with dielectric-dependent PBE0, 6 runs (106 atoms): 516 to 2,639 s each on 16 vCPUs (AMD EPYC, Intel Xeon).", "melt and quench of the insulator on the channel with PET-MAD, 10 runs (283 atoms): 720 to 1,614 s each on 16 vCPUs (AMD EPYC, Intel Xeon).", "r²SCAN relaxation of the stack in the DFT code, 10 runs (373 atoms): 406 to 977 s each on 16 vCPUs (AMD EPYC, Intel Xeon)."]}